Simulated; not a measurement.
{"formula": "TlHoTe2", "space_group": "R-3m", "property": "band gap under pressure", "method": {"name": "r²SCAN+rVV10, from cells of slightly less and more volume with the shape and atoms relaxed, at 0 K", "program": "our DFT code", "known_error": "In our tests of r²SCAN on nine mostly stiff crystals without moments, the gap's dE/d ln V was on average 1.0 eV from the measured one and its dE/dP 7 meV per GPa, though a soft crystal's error per GPa can be many times that; none of those tests used our PAW files with 4f in the core."}, "notes": ["With 4f held in the core, the band edges are those of the other electrons, and the real crystal may have a 4f level between them.", "The slopes leave out spin–orbit coupling, which can change them.", "The remaining notes are on the crystal's structure and ground state.", "Ho is calculated as trivalent, with its 4f electrons held in the core, so their moment and levels are left out. Its PAW file is pslibrary's, regenerated with an added f projector that was set by agreement with VASP.", "Without spin–orbit coupling, a narrow gap in r²SCAN+rVV10 of a compound of Sb, Te, Hg or Tl can be too wide as well as too narrow.", "With spin–orbit coupling a gap in r²SCAN+rVV10 is usually too narrow, so it needn't be nearer the real one than the gap without.", "The ground state's values with spin–orbit coupling are our DFT code's without it, plus the changes that VASP finds in r²SCAN, since our DFT code can't add it with our PAW files that hold 4f electrons in the core."], "caution": "The crystal's structure or ground state is in some doubt; see the notes after the results.", "values": {"gap_slope_with_pressure_meV_per_GPa": -147, "gap_slope_with_log_volume_eV": 5.42, "least_direct_gap_slope_with_log_volume_eV": 3.85, "hydrostatic_bulk_modulus_GPa": 36.9}, "structure": {"cell": {"a": 4.384, "c": 24.277}, "sites": [["Tl", "3a", 0, 0, 0], ["Ho", "3b", 0, 0, 0.5], ["Te", "6c", 0, 0, 0.238]], "relaxed_in": "r²SCAN+rVV10", "starting_structure": "a calculated one from the Materials Project"}, "ground_state": {"method": "r²SCAN+rVV10", "program": "our DFT code", "energy_above_hull_meV_per_atom": 0, "band_gap_eV": 0.74, "band_gap_with_spin_orbit_eV": 0.61, "magnetic_order_without_4f_moments": "none"}, "notes_on_the_results": {"notes": ["With 2% less and more volume (steps of 0.02 in ln V), and the shape and atoms relaxed, the pressure changes by +0.77 and −0.70 GPa, which is a bulk modulus of 36.9 GPa. Each 1% of volume changes a by 0.34% and c by 0.32%.", "The r²SCAN+rVV10 gap changes by −111 meV when squeezed and by +106 meV when stretched, so dE/d ln V is 5.42 eV and dE/dP is −147.0 meV per GPa.", "The least direct gap changes by −79 meV when squeezed and by +74 meV when stretched, so its dE/d ln V is 3.85 eV and its dE/dP is −104.3 meV per GPa.", "The remaining notes are on the crystal's structure and ground state.", "The ground state's band edges weren't searched for again with spin–orbit coupling, so its gap with that may be too wide."]}, "run_times": {"this_property": ["Our DFT code, r²SCAN+rVV10 relaxation in a fixed cell, 5 runs (4 atoms, 338 k-points): from 7 s (1 step) to 17 s (3 steps) on 4 vCPUs (AMD EPYC), summing to 59 s.", "Our DFT code, r²SCAN+rVV10 single point with band energies, 3 runs (4 atoms, 196 k-points, bands at 41 k-points): 10 to 13 s each on 4 vCPUs (AMD EPYC), summing to 34 s.", "Together these used 6.2 vCPU-minutes."]}}